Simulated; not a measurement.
{"formula": "Ba6Co25S27", "space_group": "P-1", "property": "electric field gradients and quadrupole couplings", "method": {"name": "r²SCAN", "program": "dft", "known_error": "In our tests on 74 crystals, none a known magnet or with a U, 83 quadrupole couplings lay typically 10% from the measured ones, but small ones can be far off, and in four salts with nearly degenerate d orbitals Fe's Mössbauer splittings were mostly 1.6 to 3 times too large."}, "notes": ["The gradients are for atoms at rest. Vzz is the tensor's principal value of largest size. A coupling is the size of eQVzz/h, for the isotope's tabulated quadrupole moment Q (Stone, IAEA, INDC(NDS)-0833, 2021). A site's number counts its element's sites in the structure's order.", "The gradients are those of the magnetic state, whose order, uneven filling of the orbitals or slight distortion can give a site a gradient or an asymmetry that the structure's symmetry forbids. Where it makes a site's atoms differ, the largest is given. An NQR line leaves out the hyperfine field of that order, which would split it.", "The remaining notes are on the crystal's structure and ground state.", "r²SCAN's large moments can open a gap in a chalcogenide or pnictide of Fe, Co or Ni that is really a metal, as FeSe is, though a real gap may also be over twice as wide.", "r²SCAN can choose the wrong magnetic order, or give one to a crystal that really has none.", "r²SCAN puts the magnetic metals Cr, Fe and Co too low in energy beside many of their compounds, so this crystal's energy above the hull may be too high."], "caution": "Some of these results are doubtful; see the notes after them.", "values": {"sites": {"Ba1": {"Vzz_1e21_V_per_m2": -4.84, "asymmetry": 0.29, "isotope": "137Ba", "quadrupole_coupling_size_MHz": 27.6, "highest_NQR_line_MHz": 14.0}, "Ba2": {"Vzz_1e21_V_per_m2": -3.85, "asymmetry": 0.75, "isotope": "137Ba", "quadrupole_coupling_size_MHz": 22.0, "highest_NQR_line_MHz": 12.0}, "Ba3": {"Vzz_1e21_V_per_m2": -3.71, "asymmetry": 0.49, "isotope": "137Ba", "quadrupole_coupling_size_MHz": 21.1, "highest_NQR_line_MHz": 11.0}, "Co1": {"Vzz_1e21_V_per_m2": 0.5, "asymmetry": 0.88, "Vzz_axis": "at 18° to its shortest bond (to S)", "isotope": "59Co", "quadrupole_coupling_size_MHz": 5.09, "highest_NQR_line_MHz": 0.999}, "Co2": {"Vzz_1e21_V_per_m2": -7.17, "asymmetry": 0.54, "Vzz_axis": "at 71° to its shortest bond (to S)", "isotope": "59Co", "quadrupole_coupling_size_MHz": 72.8, "highest_NQR_line_MHz": 15.1}, "Co3": {"Vzz_1e21_V_per_m2": -5.37, "asymmetry": 0.51, "Vzz_axis": "at 69° to its shortest bond (to S)", "isotope": "59Co", "quadrupole_coupling_size_MHz": 54.5, "highest_NQR_line_MHz": 11.4}, "Co4": {"Vzz_1e21_V_per_m2": -2.34, "asymmetry": 0.25, "Vzz_axis": "towards a neighbouring S", "isotope": "59Co", "quadrupole_coupling_size_MHz": 23.8, "highest_NQR_line_MHz": 5.06}, "Co5": {"Vzz_1e21_V_per_m2": -7.43, "asymmetry": 0.41, "Vzz_axis": "at 60° to its shortest bond (to S)", "isotope": "59Co", "quadrupole_coupling_size_MHz": 75.4, "highest_NQR_line_MHz": 15.9}, "Co6": {"Vzz_1e21_V_per_m2": -2.6, "asymmetry": 0.57, "Vzz_axis": "at 27° to its shortest bond (to S)", "isotope": "59Co", "quadrupole_coupling_size_MHz": 26.4, "highest_NQR_line_MHz": 5.47}, "Co7": {"Vzz_1e21_V_per_m2": -3.27, "asymmetry": 0.93, "Vzz_axis": "at 20° to its shortest bond (to S)", "isotope": "59Co", "quadrupole_coupling_size_MHz": 33.2, "highest_NQR_line_MHz": 6.46}, "Co8": {"Vzz_1e21_V_per_m2": -3.76, "asymmetry": 0.07, "Vzz_axis": "at 88° to its shortest bond (to S)", "isotope": "59Co", "quadrupole_coupling_size_MHz": 38.1, "highest_NQR_line_MHz": 8.17}, "Co9": {"Vzz_1e21_V_per_m2": -3.39, "asymmetry": 0.34, "Vzz_axis": "at 16° to its shortest bond (to S)", "isotope": "59Co", "quadrupole_coupling_size_MHz": 34.4, "highest_NQR_line_MHz": 7.28}, "Co10": {"Vzz_1e21_V_per_m2": -4.76, "asymmetry": 0.36, "Vzz_axis": "at 84° to its shortest bond (to S)", "isotope": "59Co", "quadrupole_coupling_size_MHz": 48.4, "highest_NQR_line_MHz": 10.2}, "Co11": {"Vzz_1e21_V_per_m2": -4.73, "asymmetry": 0.14, "Vzz_axis": "at 25° to its shortest bond (to S)", "isotope": "59Co", "quadrupole_coupling_size_MHz": 48.0, "highest_NQR_line_MHz": 10.3}, "Co12": {"Vzz_1e21_V_per_m2": -6.11, "asymmetry": 0.63, "Vzz_axis": "at 70° to its shortest bond (to S)", "isotope": "59Co", "quadrupole_coupling_size_MHz": 62.1, "highest_NQR_line_MHz": 12.7}, "Co13": {"Vzz_1e21_V_per_m2": -6.21, "asymmetry": 0.62, "Vzz_axis": "towards a neighbouring S", "isotope": "59Co", "quadrupole_coupling_size_MHz": 63.0, "highest_NQR_line_MHz": 13.0}, "S1": {"Vzz_1e21_V_per_m2": 0.41, "asymmetry": 0.72, "isotope": "33S", "quadrupole_coupling_size_MHz": 0.682, "highest_NQR_line_MHz": 0.37}, "S2": {"Vzz_1e21_V_per_m2": -1.98, "asymmetry": 0.72, "isotope": "33S", "quadrupole_coupling_size_MHz": 3.32, "highest_NQR_line_MHz": 1.8}, "S3": {"Vzz_1e21_V_per_m2": -2.22, "asymmetry": 0.52, "isotope": "33S", "quadrupole_coupling_size_MHz": 3.73, "highest_NQR_line_MHz": 1.94}, "S4": {"Vzz_1e21_V_per_m2": -4.03, "asymmetry": 0.14, "isotope": "33S", "quadrupole_coupling_size_MHz": 6.76, "highest_NQR_line_MHz": 3.39}, "S5": {"Vzz_1e21_V_per_m2": -3.98, "asymmetry": 0.26, "isotope": "33S", "quadrupole_coupling_size_MHz": 6.67, "highest_NQR_line_MHz": 3.37}, "S6": {"Vzz_1e21_V_per_m2": -1.96, "asymmetry": 0.86, "isotope": "33S", "quadrupole_coupling_size_MHz": 3.3, "highest_NQR_line_MHz": 1.84}, "S7": {"Vzz_1e21_V_per_m2": -4.83, "asymmetry": 0.49, "isotope": "33S", "quadrupole_coupling_size_MHz": 8.11, "highest_NQR_line_MHz": 4.22}, "S8": {"Vzz_1e21_V_per_m2": -3.71, "asymmetry": 0.53, "isotope": "33S", "quadrupole_coupling_size_MHz": 6.23, "highest_NQR_line_MHz": 3.26}, "S9": {"Vzz_1e21_V_per_m2": -2.0, "asymmetry": 0.17, "isotope": "33S", "quadrupole_coupling_size_MHz": 3.35, "highest_NQR_line_MHz": 1.68}, "S10": {"Vzz_1e21_V_per_m2": -1.59, "asymmetry": 0.33, "isotope": "33S", "quadrupole_coupling_size_MHz": 2.67, "highest_NQR_line_MHz": 1.36}, "S11": {"Vzz_1e21_V_per_m2": -1.17, "asymmetry": 0.29, "isotope": "33S", "quadrupole_coupling_size_MHz": 1.97, "highest_NQR_line_MHz": 0.998}, "S12": {"Vzz_1e21_V_per_m2": -1.4, "asymmetry": 0.09, "isotope": "33S", "quadrupole_coupling_size_MHz": 2.36, "highest_NQR_line_MHz": 1.18}, "S13": {"Vzz_1e21_V_per_m2": -5.5, "asymmetry": 0.16, "isotope": "33S", "quadrupole_coupling_size_MHz": 9.23, "highest_NQR_line_MHz": 4.64}, "S14": {"Vzz_1e21_V_per_m2": -4.37, "asymmetry": 0.14, "isotope": "33S", "quadrupole_coupling_size_MHz": 7.33, "highest_NQR_line_MHz": 3.68}}}, "structure": {"cell": {"a": 10.113, "b": 10.195, "c": 10.224, "alpha": 90.34, "beta": 90.41, "gamma": 90.46}, "sites": [["Ba", "2i", 0.1942, 0.495, 0.4968], ["Ba", "2i", 0.499, 0.5015, 0.1958], ["Ba", "2i", 0.4987, 0.8049, 0.5038], ["Co", "1a", 0, 0, 0], ["Co", "2i", 0.1231, 0.1282, 0.3701], ["Co", "2i", 0.1264, 0.1308, 0.6373], ["Co", "2i", 0.1271, 0.3569, 0.1292], ["Co", "2i", 0.1268, 0.6324, 0.1305], ["Co", "2i", 0.1392, 0.3505, 0.8635], ["Co", "2i", 0.1386, 0.6481, 0.8703], ["Co", "2i", 0.1404, 0.871, 0.3546], ["Co", "2i", 0.1409, 0.8658, 0.6481], ["Co", "2i", 0.3554, 0.8595, 0.1265], ["Co", "2i", 0.357, 0.1374, 0.8699], ["Co", "2i", 0.3623, 0.875, 0.8695], ["Co", "2i", 0.3651, 0.1242, 0.1301], ["S", "1h", 0.5, 0.5, 0.5], ["S", "2i", 0.0007, 0.9988, 0.2374], ["S", "2i", 0.0047, 0.7652, 0.0021], ["S", "2i", 0.0062, 0.5002, 0.7542], ["S", "2i", 0.0073, 0.7544, 0.4983], ["S", "2i", 0.2361, 0.0003, 0.9978], ["S", "2i", 0.2426, 0.0009, 0.5018], ["S", "2i", 0.2444, 0.4984, 0.9999], ["S", "2i", 0.2709, 0.2681, 0.2709], ["S", "2i", 0.279, 0.7187, 0.2762], ["S", "2i", 0.2824, 0.2752, 0.7169], ["S", "2i", 0.2846, 0.72, 0.7243], ["S", "2i", 0.4995, 0.7591, 0.9955], ["S", "2i", 0.4991, 0.9944, 0.2441]], "relaxed_in": "r²SCAN", "starting_structure": "a measured one from the Crystallography Open Database"}, "ground_state": {"method": "r²SCAN", "program": "dft", "energy_above_hull_meV_per_atom": 63, "magnetic_order": "ferrimagnetic"}, "notes_on_the_results": {"notes": ["By Löwdin's projections, Co13's d orbitals hold 7.75 electrons, and dxy + dx²−y² − (dxz + dyz)/2 − dz² is −0.16, with z along the axis of Vzz; Co2's d orbitals hold 7.73 electrons, and dxy + dx²−y² − (dxz + dyz)/2 − dz² is −0.23, with z along the axis of Vzz; Co5's d orbitals hold 7.70 electrons, and dxy + dx²−y² − (dxz + dyz)/2 − dz² is −0.25, with z along the axis of Vzz. These counts move charge from anions to cations, so they compare only between sites with like neighbours, and to about 0.03 electron. A positive imbalance makes Vzz more positive, but uneven p orbitals, which aren't counted, often outweigh it.", "Where the asymmetry is near 1, Vzz's sign and axis say little.", "The remaining notes are on the crystal's structure and ground state.", "The crystal's relaxation began in space group Pm-3m with 58 atoms in the primitive cell, and didn't keep that symmetry."]}, "run_times": {"this_property": ["r²SCAN single point with electric field gradients (58 atoms, 36 k-points, spin-polarised): 10 min on 16 vCPUs (AMD EPYC).", "r²SCAN single point (58 atoms, 36 k-points, spin-polarised): 9.8 min on 16 vCPUs (AMD EPYC).", "Together these used 5.4 vCPU-hours."]}}